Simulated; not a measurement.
{"series": "The resistance of grain boundaries in Pd (fcc): symmetric tilt about [-111]", "what_changes": "the tilt angle, which is 0° on (110). A member keeps its usual name, which may be another description of the same boundary.", "about": "These values are gathered from the members' own records, and the series may have further members that aren't given here. A pair of members is compared in the methods that have both. The methods disagree on it if two put it in opposite orders, each by more than any stated margin, and it's otherwise too close to tell if one is within that margin. Signs are counted likewise. A percentage is null where the mean size is within the margin. Agreement between methods doesn't show that they're right.", "quantities": [{"quantity": "the specific resistance at 300 K, in fΩ m²", "methods_and_checks": ["The resistance leaves out the perfect crystals' ballistic one. This method missed its lab check. As a share of what measured polycrystals show for each boundary crossed, which is itself uncertain by up to twofold, the median resistance of clean coincidence boundaries was about 90% in Al, 20% in Cu and 20% in Ni. Against less certain measurements it was about 50% in Au and 80% in Mo. Aluminium's coherent twin resisted 9 times as much as in its one measurement, in each of two programs. Earlier studies by this method missed too, as real boundaries in bulk metals resisted more than the calculated ones."], "members": [{"member": "Σ21 (541)[-111] symmetric tilt boundary, at 21.8°"}, {"member": "Σ13 (431)[-111] symmetric tilt boundary, at 27.8°"}, {"member": "Σ7 (321)[-111] symmetric tilt boundary, at 38.2°"}, {"member": "Σ19 (532)[-111] symmetric tilt boundary, at 46.8°"}, {"member": "Σ3 (112)[1-10] symmetric tilt boundary, at 60.0°"}]}]}